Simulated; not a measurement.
{"formula": "La4N2S3", "space_group": "C2/m", "property": "infrared spectrum", "method": {"name": "r²SCAN+rVV10, from the harmonic vibrations at Γ and the Born charges, with the response to a field in r²SCAN", "program": "dft", "known_error": "In our tests of r²SCAN on 200 measured infrared and Raman lines of 41 crystals, half of the frequencies were within 1.6% and nine in ten within 7%, soft ones worst, but no intensity was compared with a measurement."}, "notes": ["By symmetry, the optical modes are 8Ag + 4Bg, seen in Raman spectra alone; and 4Au + 8Bu, seen in infrared spectra alone.", "Only a few kinds of bond are examined in naming a mode's motion, so it may also stretch others.", "The lines are at their harmonic, transverse frequencies. Stability away from Γ wasn't calculated. Intensities are areas, averaged over directions and for a mole of the formula as it's written. A relative one has the largest as 100, and is null where symmetry forbids the line. Brackets give the direction of the field that is absorbed. Only the main shares of the kinetic energy are given.", "The remaining notes are on the crystal's structure and ground state.", "The gap in r²SCAN+rVV10 is typically 20 to 30% too narrow, by our tests."], "caution": "The crystal's structure or ground state is in some doubt; see the notes after the results.", "values": {"infrared_active_lines": 12, "strongest_line_cm-1": 485, "its_intensity_km_per_mol": 2933, "total_intensity_km_per_mol": 9645, "highest_polar_longitudinal_frequency_cm-1": 607, "lines": [{"frequency_cm-1": 81, "symmetry": "Ag", "relative_intensity": null, "raman_active": true, "kinetic_energy": "La 87%"}, {"frequency_cm-1": 82, "symmetry": "Bg", "relative_intensity": null, "raman_active": true, "kinetic_energy": "La 89%"}, {"frequency_cm-1": 87, "symmetry": "Au (∥ b)", "relative_intensity": 1, "raman_active": false, "kinetic_energy": "La 95%"}, {"frequency_cm-1": 102, "symmetry": "Bu (⊥ b)", "relative_intensity": 8, "raman_active": false, "kinetic_energy": "S 54%, La 44%"}, {"frequency_cm-1": 111, "symmetry": "Bg", "relative_intensity": null, "raman_active": true, "kinetic_energy": "La 100%"}, {"frequency_cm-1": 116, "symmetry": "Ag", "relative_intensity": null, "raman_active": true, "kinetic_energy": "La 95%"}, {"frequency_cm-1": 127, "symmetry": "Bu (⊥ b)", "relative_intensity": 6, "raman_active": false, "kinetic_energy": "La 60%, S 39%"}, {"frequency_cm-1": 146, "symmetry": "Ag", "relative_intensity": null, "raman_active": true, "kinetic_energy": "S 68%, La 30%"}, {"frequency_cm-1": 161, "symmetry": "Ag", "relative_intensity": null, "raman_active": true, "kinetic_energy": "La 69%, S 29%"}, {"frequency_cm-1": 172, "symmetry": "Bu (⊥ b)", "relative_intensity": 3, "raman_active": false, "kinetic_energy": "La 91%"}, {"frequency_cm-1": 195, "symmetry": "Au (∥ b)", "relative_intensity": 41, "raman_active": false, "kinetic_energy": "S 81%, La 18%"}, {"frequency_cm-1": 199, "symmetry": "Bg", "relative_intensity": null, "raman_active": true, "kinetic_energy": "S 89%"}, {"frequency_cm-1": 200, "symmetry": "Ag", "relative_intensity": null, "raman_active": true, "kinetic_energy": "La 94%"}, {"frequency_cm-1": 202, "symmetry": "Bu (⊥ b)", "relative_intensity": 4, "raman_active": false, "kinetic_energy": "S 87%"}, {"frequency_cm-1": 217, "symmetry": "Bu (⊥ b)", "relative_intensity": 49, "raman_active": false, "kinetic_energy": "S 79%, La 18%"}, {"frequency_cm-1": 223, "symmetry": "Au (∥ b)", "relative_intensity": 7, "raman_active": false, "kinetic_energy": "S 96%"}, {"frequency_cm-1": 233, "symmetry": "Ag", "relative_intensity": null, "raman_active": true, "kinetic_energy": "S 79%, La 19%"}, {"frequency_cm-1": 249, "symmetry": "Bu (⊥ b)", "relative_intensity": 15, "raman_active": false, "kinetic_energy": "S 93%"}, {"frequency_cm-1": 279, "symmetry": "Au (∥ b)", "relative_intensity": 57, "raman_active": false, "kinetic_energy": "N 93%", "motion": "stretches La–N"}, {"frequency_cm-1": 332, "symmetry": "Bg", "relative_intensity": null, "raman_active": true, "kinetic_energy": "N 99%", "motion": "stretches La–N"}, {"frequency_cm-1": 337, "symmetry": "Ag", "relative_intensity": null, "raman_active": true, "kinetic_energy": "N 95%", "motion": "stretches La–N"}, {"frequency_cm-1": 456, "symmetry": "Bu (⊥ b)", "relative_intensity": 37, "raman_active": false, "kinetic_energy": "N 90%", "motion": "stretches La–N"}, {"frequency_cm-1": 485, "symmetry": "Bu (⊥ b)", "relative_intensity": 100, "raman_active": false, "kinetic_energy": "N 91%", "motion": "stretches La–N"}, {"frequency_cm-1": 566, "symmetry": "Ag", "relative_intensity": null, "raman_active": true, "kinetic_energy": "N 95%", "motion": "stretches La–N"}]}, "structure": {"cell": {"a": 13.697, "b": 4.08, "c": 10.652, "beta": 131.17}, "sites": [["La", "4i", 0.2555, 0, 0.3609], ["La", "4i", 0.4365, 0, 0.1384], ["N", "4i", 0.349, 0, 0.6434], ["S", "2a", 0, 0, 0], ["S", "4i", 0.1597, 0, 0.7729]], "relaxed_in": "r²SCAN+rVV10", "starting_structure": "a calculated one from the Open Quantum Materials Database"}, "ground_state": {"method": "r²SCAN+rVV10", "program": "dft", "energy_above_hull_meV_per_atom": 15, "magnetic_order": "none"}, "notes_on_the_results": {"notes": ["The Born charges, as means over directions and each element's atoms, are 3.88 for La, −3.82 for N and −2.63 for S. A line's dipole needn't follow from the mean Born charges, since their principal values run from 2.80 to 4.76 for La, from −4.87 to −2.85 for N and from −3.12 to −1.91 for S.", "The remaining notes are on the crystal's structure and ground state.", "The crystal lies 15 meV per atom above another structure of this formula, one from the Materials Project in space group Pnnm."]}, "run_times": {"this_property": ["r²SCAN+rVV10 finite-difference Γ-point phonons with their ground state (9 atoms, 81 k-points): 80 s on 16 vCPUs (Intel Xeon).", "r²SCAN DFPT permittivity and Born charges with their ground state (9 atoms, 81 k-points, further k-points of its own for the field's response): 30 s on 16 vCPUs (Intel Xeon).", "Together these used 29 vCPU-minutes."]}}